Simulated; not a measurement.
{"material": "amorphous La₀.₇Ta₀.₃O₁.₈ on GaN", "family": "amorphous insulators on GaN and silicon carbide", "design": {"channel": "GaN", "host": "La", "guest": "Ta", "share": 0.3, "nitrogen": 0}, "what": "one cell of amorphous La₀.₇Ta₀.₃O₁.₈", "formula": "La24Ta10O61", "method": "Quenched from the melt with the learned potential PET-MAD, which also gave the vibrations, and relaxed with its cell in r²SCAN (our DFT code). The gap with vibrations is from one snapshot, so its difference from the gap at rest is noisy. A gap is at Γ. It passes over one filled level for every 20 anions, and up to as many empty ones that are spread over fewer than ten atoms. The optical permittivity is from r²SCAN in VASP.", "check_against_measurements": {"summary": "Barriers for holes were compared with 18 photoemission values from three groups, mostly of simple oxides on GaN. A change of insulator within one group's values was 0.63 eV off, against 1.03 eV for predicting no change, but among the metal oxides alone it was hardly better than predicting no change. Barriers for electrons failed the same check (1.6 eV off, no better than no change), and oxynitrides, the interface's own dipole and the other properties are unchecked.", "properties": {"barrier for holes": {"bar": "missed, with an error in a change of 0.63 eV, where 0.5 was allowed and predicting no change gives 1.03", "least_change_taken_as_resolved": "0.65 eV"}}, "failed": {"barrier for electrons": "an error in a change of 1.63 eV, against a bar of 0.50 and 1.60 for predicting no change"}}, "known_limit": "Against 12 measured cases on GaN and SiC, ten of this method's conduction edges were within about 0.8 eV, as often high as low. MgO's was about 3 eV too low, and that of an oxide of Al and Ti 1.5 eV too high. So a change in the barrier for electrons between insulators was no better than predicting none.", "caveats": ["By our own rule, a cell is partly crystallised if its cations' strongest Bragg peak is over half a perfect crystal's. Glassy ones have 0.15 to 0.4 of it, and some lie between.", "The hybrid's gaps of these glasses can miss those of real films by about 2 eV either way. Silica's is 9.9 eV against a measured 8.9 (Afanas'ev and Stesmans, 2000), and MgO's barriers on GaN are 2.3 eV for holes and 0.1 for electrons, against a measured 1.2 and 2.8 (Supardan and colleagues, 2019)."], "quench_ps": 13.8, "partly_crystallised": false, "density_g_cm3": 6.728, "optical_permittivity_zz": 4.143, "gap_ev": {"r2scan": 4.197, "hse06": 5.242, "dielectric_dependent_pbe0": 5.915, "dielectric_dependent_pbe0_with_vibrations": 5.694}, "cations": {"La": {"anions_around": 7.125, "median_bond_angstrom": 2.501}, "Ta": {"anions_around": 5.4, "median_bond_angstrom": 1.943}}, "largest_force_left_ev_angstrom": 0.029, "structure_from_learned_potential": {"lattice_angstrom": [[11.431, 0.0, 0.0], [0.0, 11.431, 0.0], [0.0, 0.0, 11.431]], "sites_fractional": [["Ta", 0.4, 0.6714, 0.7896], ["La", 0.6627, 0.6742, 0.9765], ["O", 0.2658, 0.8339, 0.4548], ["La", 0.6421, 0.4645, 0.2972], ["O", 0.7955, 0.3092, 0.3227], ["O", 0.2193, 0.3063, 0.8514], ["O", 0.3408, 0.6909, 0.6325], ["La", 0.9171, 0.5916, 0.191], ["O", 0.7803, 0.5937, 0.8086], ["Ta", 0.5886, 0.9518, 0.6684], ["O", 0.2963, 0.8447, 0.1502], ["O", 0.7998, 0.998, 0.0866], ["La", 0.9743, 0.3423, 0.3949], ["O", 0.7781, 0.0612, 0.8304], ["O", 0.7554, 0.9644, 0.3775], ["O", 0.4328, 0.4951, 0.1418], ["O", 0.8135, 0.6607, 0.5784], ["O", 0.0571, 0.6847, 0.6148], ["O", 0.3571, 0.6309, 0.3731], ["O", 0.3836, 0.1821, 0.5204], ["La", 0.6627, 0.5232, 0.647], ["O", 0.3901, 0.1288, 0.867], ["La", 0.18, 0.865, 0.6657], ["O", 0.4871, 0.8372, 0.3523], ["La", 0.8877, 0.783, 0.7402], ["O", 0.6186, 0.1539, 0.2716], ["Ta", 0.4404, 0.3391, 0.5181], ["O", 0.0771, 0.5642, 0.3828], ["O", 0.0986, 0.2662, 0.6254], ["O", 0.7345, 0.365, 0.7747], ["La", 0.1701, 0.7193, 0.9904], ["Ta", 0.4143, 0.7445, 0.4782], ["Ta", 0.2096, 0.1907, 0.5322], ["La", 0.0712, 0.3259, 0.0244], ["O", 0.6123, 0.3763, 0.4878], ["O", 0.1616, 0.0453, 0.4839], ["O", 0.2298, 0.6157, 0.1717], ["La", 0.614, 0.9657, 0.2265], ["O", 0.4952, 0.3659, 0.6738], ["O", 0.5854, 0.8609, 0.0467], ["O", 0.7204, 0.8767, 0.6191], ["La", 0.4729, 0.2577, 0.1433], ["La", 0.7862, 0.2167, 0.1366], ["La", 0.2506, 0.452, 0.2887], ["O", 0.8137, 0.5387, 0.0239], ["O", 0.2916, 0.4039, 0.541], ["O", 0.8969, 0.1634, 0.5041], ["La", 0.7231, 0.756, 0.416], ["O", 0.5601, 0.6578, 0.5064], ["O", 0.4375, 0.3593, 0.3464], ["O", 0.2135, 0.0358, 0.9814], ["O", 0.0249, 0.422, 0.2001], ["O", 0.4598, 0.3636, 0.944], ["Ta", 0.8374, 0.4468, 0.8806], ["La", 0.5638, 0.2355, 0.8192], ["O", 0.5654, 0.9427, 0.8298], ["O", 0.067, 0.8062, 0.834], ["O", 0.0957, 0.9547, 0.2663], ["O", 0.9439, 0.7649, 0.399], ["O", 0.3413, 0.5202, 0.8007], ["O", 0.0492, 0.1438, 0.8764], ["La", 0.9348, 0.1369, 0.7114], ["Ta", 0.2218, 0.143, 0.8487], ["La", 0.1437, 0.7463, 0.3], ["La", 0.9602, 0.9778, 0.4266], ["O", 0.4092, 0.6432, 0.9721], ["O", 0.6599, 0.6678, 0.2174], ["O", 0.3176, 0.81, 0.8372], ["O", 0.9912, 0.1668, 0.141], ["O", 0.2189, 0.0783, 0.698], ["O", 0.8604, 0.3118, 0.9752], ["O", 0.6032, 0.1107, 0.6353], ["O", 0.464, 0.8873, 0.5893], ["O", 0.1751, 0.2567, 0.3864], ["La", 0.4052, 0.9602, 0.9868], ["La", 0.0237, 0.9904, 0.0719], ["La", 0.2907, 0.9928, 0.308], ["Ta", 0.7059, 0.976, 0.9503], ["O", 0.6061, 0.1079, 0.0059], ["O", 0.2725, 0.35, 0.0972], ["O", 0.9907, 0.4444, 0.8331], ["O", 0.9826, 0.9502, 0.6365], ["O", 0.0205, 0.7556, 0.1228], ["O", 0.5605, 0.6676, 0.7779], ["La", 0.7013, 0.1772, 0.4513], ["La", 0.156, 0.4572, 0.7122], ["O", 0.1834, 0.5186, 0.9547], ["La", 0.4347, 0.6957, 0.1836], ["O", 0.8322, 0.5526, 0.375], ["Ta", 0.3456, 0.4704, 0.9943], ["Ta", 0.9603, 0.6107, 0.5012], ["O", 0.7757, 0.8258, 0.9102], ["O", 0.4221, 0.0563, 0.1745], ["O", 0.6426, 0.3592, 0.1343], ["O", 0.9661, 0.4604, 0.5687]]}, "structure_after_r2scan": {"lattice_angstrom": [[11.529, -0.004, 0.037], [-0.004, 11.571, 0.15], [0.037, 0.15, 11.324]], "sites_fractional": [["Ta", 0.3965, 0.674, 0.7917], ["La", 0.6645, 0.6736, 0.9796], ["O", 0.2741, 0.84, 0.4443], ["La", 0.6463, 0.4628, 0.2917], ["O", 0.7992, 0.3124, 0.3205], ["O", 0.2103, 0.3015, 0.8506], ["O", 0.3417, 0.7006, 0.632], ["La", 0.9259, 0.5895, 0.1912], ["O", 0.7771, 0.5958, 0.8121], ["Ta", 0.5937, 0.9525, 0.6643], ["O", 0.2985, 0.8459, 0.1464], ["O", 0.7969, 0.0004, 0.0836], ["La", 0.9787, 0.3387, 0.3978], ["O", 0.7834, 0.0528, 0.8234], ["O", 0.7559, 0.9589, 0.3732], ["O", 0.4329, 0.4951, 0.1454], ["O", 0.8142, 0.657, 0.5791], ["O", 0.058, 0.6752, 0.6175], ["O", 0.3599, 0.6369, 0.3737], ["O", 0.3764, 0.1941, 0.5426], ["La", 0.6576, 0.5256, 0.6518], ["O", 0.3843, 0.1237, 0.8507], ["La", 0.1788, 0.8612, 0.6625], ["O", 0.5012, 0.8319, 0.3482], ["La", 0.8866, 0.7779, 0.7405], ["O", 0.6193, 0.1562, 0.2746], ["Ta", 0.4384, 0.3477, 0.521], ["O", 0.0773, 0.5638, 0.3827], ["O", 0.1, 0.2682, 0.617], ["O", 0.7273, 0.3706, 0.7877], ["La", 0.1702, 0.7153, 0.9888], ["Ta", 0.4185, 0.7491, 0.4765], ["Ta", 0.2084, 0.1812, 0.5334], ["La", 0.074, 0.3235, 0.0312], ["O", 0.6119, 0.3799, 0.4894], ["O", 0.1611, 0.0392, 0.482], ["O", 0.2306, 0.6172, 0.1737], ["La", 0.6128, 0.9699, 0.2262], ["O", 0.4935, 0.3761, 0.6771], ["O", 0.584, 0.8617, 0.0484], ["O", 0.7242, 0.8756, 0.6189], ["La", 0.4719, 0.2595, 0.1469], ["La", 0.7866, 0.216, 0.1358], ["La", 0.2557, 0.4549, 0.2953], ["O", 0.8163, 0.5383, 0.0284], ["O", 0.3003, 0.4289, 0.531], ["O", 0.897, 0.1588, 0.5017], ["La", 0.7229, 0.7524, 0.4129], ["O", 0.5609, 0.6585, 0.5091], ["O", 0.4404, 0.3517, 0.3468], ["O", 0.2172, 0.0498, 0.9987], ["O", 0.028, 0.4192, 0.2037], ["O", 0.4507, 0.3626, 0.9441], ["Ta", 0.8377, 0.4495, 0.8841], ["La", 0.5569, 0.2376, 0.8168], ["O", 0.5685, 0.9378, 0.8272], ["O", 0.0668, 0.8086, 0.8321], ["O", 0.0914, 0.9524, 0.2609], ["O", 0.947, 0.7637, 0.4005], ["O", 0.3295, 0.5276, 0.8021], ["O", 0.045, 0.1338, 0.8854], ["La", 0.9475, 0.1197, 0.7081], ["Ta", 0.2169, 0.1412, 0.8529], ["La", 0.1471, 0.7459, 0.3017], ["La", 0.9554, 0.9744, 0.4201], ["O", 0.4028, 0.642, 0.9735], ["O", 0.6583, 0.6608, 0.2113], ["O", 0.3169, 0.8131, 0.8382], ["O", 0.9871, 0.1625, 0.1486], ["O", 0.1956, 0.0743, 0.7029], ["O", 0.8696, 0.3159, 0.9803], ["O", 0.6067, 0.112, 0.6336], ["O", 0.4719, 0.8901, 0.5828], ["O", 0.1827, 0.2531, 0.3855], ["La", 0.4063, 0.9613, 0.9838], ["La", 0.0183, 0.9919, 0.0672], ["La", 0.2794, 0.9993, 0.2937], ["Ta", 0.7056, 0.9743, 0.9462], ["O", 0.6048, 0.106, 0.9957], ["O", 0.2742, 0.349, 0.1068], ["O", 0.989, 0.4557, 0.8313], ["O", 0.9818, 0.9391, 0.6299], ["O", 0.0256, 0.7568, 0.1211], ["O", 0.556, 0.6647, 0.7821], ["La", 0.7018, 0.1835, 0.4523], ["La", 0.1514, 0.457, 0.7059], ["O", 0.1811, 0.5123, 0.9659], ["La", 0.4366, 0.6966, 0.183], ["O", 0.834, 0.5566, 0.3731], ["Ta", 0.3432, 0.4713, 0.9991], ["Ta", 0.9596, 0.6089, 0.5017], ["O", 0.7781, 0.8247, 0.9153], ["O", 0.4251, 0.0581, 0.1714], ["O", 0.6427, 0.3577, 0.1286], ["O", 0.9656, 0.4572, 0.5673]]}, "run_times": ["r²SCAN and HSE06 on the channel's crystal in our DFT code (4 atoms): 11 s on 16 vCPUs (Intel Xeon).", "melt, quench and vibrations of the glass with PET-MAD, 6 runs (95 atoms): 2,157 to 3,503 s each on 4 vCPUs (AMD EPYC).", "r²SCAN relaxation of the glass in our DFT code, 6 runs (95 atoms): 153 to 1,189 s each on 16 vCPUs (AMD EPYC, Intel Xeon).", "levels of the glass in our DFT code, once with HSE06 and twice with dielectric-dependent PBE0, 6 runs (95 atoms): 379 to 467 s each on 16 vCPUs (AMD EPYC, Intel Xeon).", "melt and quench of the insulator on the channel with PET-MAD, 10 runs (278 atoms): 1,157 to 1,548 s each on 16 vCPUs (AMD EPYC).", "r²SCAN relaxation of the stack in our DFT code, 10 runs (368 atoms): 582 to 1,525 s each on 16 vCPUs (Intel Xeon)."]}